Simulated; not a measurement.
{"formula": "Ca2HfO4", "space_group": "Pbam", "property": "surface energy and band edges", "of": {"face": "(1 1 1)", "termination": "2 O, with CaO at 0.24 Å beneath it as cut"}, "method": {"name": "r²SCAN on a slab, with HSE06 for the band edges that are marked so", "program": "dft", "known_error": "In our tests on ten faces, ionisation energies were on average 0.4 eV off in HSE06 and 0.8 in r²SCAN, and up to 1.1 and 1.7 too low (MgO), and seven faces' affinities 0.3 and 0.4 eV off on average, and up to 0.9 and 1.2; the surface energy is untested."}, "notes": ["The band edges are the crystal's own, and leave out the face's states in the gap.", "The cut breaks 14.8 Ca–O (2.35 to 2.86 Å) and 5.9 Hf–O (2.13 Å) bonds per nm², for the two new faces together.", "The slab is bare and stoichiometric. A learned potential (PET-OMat) chose its cut and starting positions, from which r²SCAN relaxed it, with its middle held. A reconstruction may have been missed.", "The values leave out spin–orbit coupling.", "The remaining notes are on the crystal's structure and ground state.", "The gap in r²SCAN is typically 20 to 30% too narrow, by our tests."], "caution": "Some of these results are doubtful; see the notes after them.", "structure": {"cell": {"a": 5.709, "b": 9.847, "c": 3.263}, "sites": [["Ca", "4g", 0.0668, 0.3195, 0], ["Hf", "2b", 0, 0, 0.5], ["O", "4g", 0.2278, 0.0444, 0], ["O", "4h", 0.1378, 0.8065, 0.5]], "relaxed_in": "r²SCAN", "starting_structure": "a calculated one from the Materials Project", "slab": {"atoms": 84, "thickness_A": 16.3, "surface_cell": {"a": 6.58, "b": 10.37, "gamma": 81.0}}}, "values": {"surface_energy_J_per_m2": 1.21, "ionisation_energy_eV": 5.24, "electron_affinity_eV": 0.88, "ionisation_energy_hse06_eV": 5.93, "electron_affinity_hse06_eV": 0.46, "gap_at_face_eV": 3.52, "filled_surface_states_above_valence_top_eV": 0.3, "empty_surface_states_below_conduction_bottom_eV": 0.55, "tensile_surface_stress_averaged_over_directions_N_per_m": 0.1, "outer_atoms_move_out_from_slab_middle_A": {"O": {"least": -0.32, "greatest": -0.07}}}, "ground_state": {"method": "r²SCAN", "program": "dft", "energy_above_hull_meV_per_atom": 3, "magnetic_order": "none"}, "notes_on_the_results": {"notes": ["The lowest of the face's empty states lies only 1.42 eV under the vacuum level, and so may reach well outside the face.", "The remaining notes are on the crystal's structure and ground state.", "Learned potentials relaxed some other structures of this formula and put them higher, and DFT didn't calculate them, so one may still be lower."]}, "run_times": {"this_property": ["The learned potential PET-OMat, first guess at the structure, which DFT may not use (14 atoms): 9 s on 4 vCPUs (Intel Xeon).", "The learned potential PET-OMat, screening and relaxations of candidate slabs, 3 runs (at most 128 atoms): from 48 s (1 face) to 6.4 min (13 faces) on 16 vCPUs, summing to 8.9 min.", "r²SCAN relaxation in a fixed cell (56 atoms, 6 k-points, cell with vacuum, 5 steps): 59 s on 4 vCPUs (AMD EPYC 9R45).", "r²SCAN relaxation in a fixed cell, 5 runs (cell with vacuum): from 14 s (28 atoms, 15 k-points, 5 steps) to 77 s (84 atoms, 6 k-points, 6 steps) on 16 vCPUs (AMD EPYC), summing to 3.2 min.", "r²SCAN single point, 7 runs: from 8 s (14 atoms, 84 k-points) to 71 s (56 atoms, 8 k-points, cell with vacuum) on 4 vCPUs, summing to 4.0 min.", "r²SCAN single point, 5 runs (cell with vacuum): from 17 s (42 atoms, 14 k-points) to 42 s (42 atoms, 28 k-points) on 16 vCPUs (AMD EPYC), summing to 2.7 min.", "r²SCAN single point with band energies, 3 runs (cell with vacuum): from 82 s (70 atoms, 14 k-points, bands at 23 k-points) to 92 s (42 atoms, 28 k-points, bands at 37 k-points) on 16 vCPUs (AMD EPYC), summing to 4.4 min.", "r²SCAN single point with band energies, 2 runs (14 atoms, bands at 1 k-point): 10 s (30 k-points) and 12 s (48 k-points) on 4 vCPUs (AMD EPYC).", "HSE06 single point with band energies (14 atoms, 30 k-points, bands at 2 k-points): 13 s on 16 vCPUs (AMD EPYC).", "HSE06 single point, 3 runs (cell with vacuum): from 3.3 min (28 atoms, 12 k-points) to 72 min (56 atoms, 4 k-points) on 16 vCPUs (AMD EPYC), summing to 1.7 h.", "Together these used 32 vCPU-hours.", "These runs were for 3 cuts of its faces together."]}}